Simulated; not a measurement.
{"formula": "CuGaF5", "space_group": "Immm", "property": "effective masses", "method": {"name": "r²SCAN without spin–orbit coupling or phonons, as the bare bands' conductivity masses, averaged over each edge's carriers at 300 K", "program": "The DFT code and BoltzTraP2 26.3.1"}, "notes": ["A carrier's mass is the harmonic mean over directions.", "The distance to the next band is the least at one k-point, among the states within 0.1 eV of the edge.", "The masses are averaged over magnetic domains.", "The moments are held in their order, which a real crystal may have lost at 300 K. Another order, even of nearly the same energy, can halve or double a heavy mass.", "Values are capped at 50 mₑ. A heavier mass is only rough, and the interpolation's noise can make it far too light.", "The remaining notes are on the crystal's structure and ground state.", "r²SCAN can choose the wrong magnetic order, or give one to a crystal that really has none."], "caution": "Some of these results are doubtful; see the notes after them.", "values": {"electron_mass_mₑ": 9.9, "electron_masses_by_direction_mₑ": {"along b": 7.6, "along c": 9.4, "along a": 15}, "electron_density_of_states_mass_mₑ": 10, "effective_density_of_conduction_states_at_300_K_per_cm3": 7.9e+20, "distance_to_the_next_conduction_band_of_its_spin_eV": 3.91, "hole_mass_mₑ": 8.6, "hole_masses_by_direction_mₑ": {"along a": 2.9, "along b": "over 50", "along c": "over 50"}, "hole_density_of_states_mass_mₑ": 25, "effective_density_of_valence_states_at_300_K_per_cm3": 3.1e+21, "distance_to_the_next_valence_band_of_its_spin_eV": 0.57}, "structure": {"cell": {"a": 3.698, "b": 6.223, "c": 7.455}, "sites": [["Cu", "2a", 0, 0, 0], ["Ga", "2c", 0.5, 0.5, 0], ["F", "2d", 0.5, 0, 0.5], ["F", "4h", 0, 0.3009, 0.5], ["F", "4i", 0, 0, 0.2457]], "relaxed_in": "r²SCAN", "starting_structure": "a calculated one from the Alexandria database"}, "ground_state": {"method": "r²SCAN", "program": "dft", "energy_above_hull_meV_per_atom": 62, "magnetic_order": "antiferromagnetic"}, "notes_on_the_results": {"notes": ["Holes: 2.90 mₑ along a, 380 along b and 9800 along c, with a harmonic mean of 8.64. Their density-of-states mass, with all bands and valleys, is 24.6 mₑ. At the edge's own wavevector, the next band of its spin lies 0.70 eV lower. Among the states within 0.1 eV of the edge, that vertical distance falls to about 0.57 eV.", "The gap of these bands, 1.47 eV, is well under HSE06's, 4.72, but HSE06 can overstate the gaps of such compounds, so either may be the nearer.", "The magnetic cell is twice as large as the crystal's primitive cell. That folds the bands, so the next band can be the same one, brought from another wavevector.", "The remaining notes are on the crystal's structure and ground state.", "Without a U, the gap in r²SCAN of a compound with moments on an open d shell can be several times too narrow."], "on_the_method": {"known_error": "We have no test on magnets or on bands as narrow as its electrons' and holes', whose masses depend strongly on the functional, and whose real carriers often hop as small polarons."}}, "run_times": {"this_property": ["r²SCAN single point with band energies, 5 runs (14 atoms, 250 k-points, spin-polarised): from 12 s (bands at 1 k-point) to 35 s (bands at 320 k-points) on 16 vCPUs (AMD EPYC), summing to 1.8 min.", "BoltzTraP2, band interpolation and Boltzmann transport (14 atoms, 4 bands, 351 irreducible k-points): 4 s on 4 vCPUs (AMD EPYC).", "Together these used 29 vCPU-minutes."]}}